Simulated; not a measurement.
{"formula": "Y3Au7Si4", "space_group": "C2/m", "property": "plasma frequency and Fermi velocity", "method": {"name": "r²SCAN", "program": "The DFT code and BoltzTraP2 26.3.1", "known_error": "In our tests on 28 metals, its plasma frequencies missed the measured ones by 13% in the median and were mostly too high, most of all in the magnets Fe and FeSn, at 1.7 and 2.6 times the measured."}, "notes": ["BoltzTraP2 interpolated the bands from 1661 irreducible k-points. The sums over the Fermi surface are at 300 K, without spin–orbit coupling. The plasma frequency is Drude's, unscreened. All electrons are taken to have one mean free path λ, which isn't calculated. Correlations that make electrons heavier are left out."], "values": {"plasma_frequency_eV": 3.53, "rms_fermi_velocity_1e5_m_per_s": 5.68, "resistivity_times_mean_free_path_1e-16_ohm_m2": 23.7, "lowest_plasma_frequency_eV": 2.96, "highest_plasma_frequency_eV": 4.14, "resistivity_times_mean_free_path_along_best_axis_1e-16_ohm_m2": 17.8, "resistivity_times_mean_free_path_along_worst_axis_1e-16_ohm_m2": 29.4}, "structure": {"cell": {"a": 15.896, "b": 4.266, "c": 9.507, "beta": 125.88}, "sites": [["Y", "2a", 0, 0, 0], ["Y", "4i", 0.3146, 0, 0.3163], ["Au", "2c", 0, 0, 0.5], ["Au", "4i", 0.1559, 0, 0.4111], ["Au", "4i", 0.3184, 0, 0.962], ["Au", "4i", 0.4942, 0, 0.7129], ["Si", "4i", 0.1207, 0, 0.8373], ["Si", "4i", 0.3347, 0, 0.7195]], "relaxed_in": "r²SCAN", "starting_structure": "a calculated one from the Alexandria database"}, "ground_state": {"method": "r²SCAN", "program": "dft", "energy_above_hull_meV_per_atom": 27, "magnetic_order": "none"}, "notes_on_the_results": {"notes": ["The plasma frequency is 4.14 eV along b, 3.40 at 2° from [10−1] and 2.96 at 22° from the normal to the ab plane, with a root mean square of 3.53. On their own k-mesh, these sums have 0.28 states per eV and atom at the Fermi level.", "The resistivity times λ is 17.8 × 10⁻¹⁶ Ω m² along b, 27.6 at 6° from a and 29.4 at 6° from the normal to the ab plane, with a harmonic mean of 23.7."]}, "run_times": {"this_property": ["r²SCAN single point with band energies, 8 runs (14 atoms, 160 k-points): from 14 s (bands at 85 k-points) to 42 s (bands at 830 k-points) on 16 vCPUs (AMD EPYC), summing to 4.2 min.", "BoltzTraP2, band interpolation and Boltzmann transport, 4 runs (14 atoms, 6 bands): from 3 s (85 irreducible k-points) to 14 s (1,661 irreducible k-points) on 4 vCPUs (Intel Xeon), summing to 26 s.", "Together these used 68 vCPU-minutes."]}}